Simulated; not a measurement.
{"formula": "Rb2Cu2TiS4", "space_group": "P4_2/mcm", "property": "relaxed structure and ground state", "method": {"name": "revPBE", "program": "dft", "in_general": "The crystal is relaxed with density functional theory in a plane-wave PAW code, using revPBE, a GGA functional, with spin. DFT starts from a learned potential's guess (PET-MAD or PET-OMat) where that lies near the starting structure, and from the starting structure too where the guess goes far. A few collinear magnetic orders are tried wherever a moment survives, and the relaxation keeps the starting symmetry unless such an order lowers it. All this is at 0 K, for perfectly ordered crystals, without zero-point energy, spin–orbit coupling, a Hubbard U or long-range dispersion forces."}, "structure": {"cell": {"a": 5.725, "c": 13.704}, "sites": [["Rb", "4i", 0.2579, 0.2579, 0], ["Cu", "4e", 0, 0.5, 0.25], ["Ti", "2b", 0, 0, 0.25], ["S", "8o", 0.2354, 0.2354, 0.3434]], "relaxed_in": "revPBE", "starting_structure": "a measured one from the Crystallography Open Database", "before_relaxation": {"space_group": "P4_2/mcm", "cell": {"a": 5.605, "c": 13.154}, "sites": [["Rb", "4i", 0.2631, 0.2631, 0], ["Cu", "4e", 0, 0.5, 0.25], ["Ti", "2b", 0, 0, 0.25], ["S", "8o", 0.2368, 0.2368, 0.348]]}}, "values": {"volume_Å3_per_atom": 24.95, "density_g_per_cm3": 3.51, "formation_energy_eV_per_atom": -1.023, "band_gap_eV": 1.7, "least_direct_gap_eV": 1.91, "magnetic_order": "none"}, "measured": ["Measured at 153 K: a = 5.605 Å and c = 13.154 Å (Huang and Ibers, Inorganic Chemistry, 2001; COD 4319681). The relaxed volume is 8.7% larger. In the measured cell, the relaxed fractional coordinates put every atom within 0.07 Å of its measured place."], "notes_on_the_results": {"notes": ["Relaxed Rb₂Cu₂TiS₄: space group P4_2/mcm, 18 atoms in the primitive cell, 24.95 Å³ per atom, 3.51 g/cm³", "Neighbours: Rb has 8 S (4 at 3.55 and 4 at 3.61 Å) [RbS₈ cube]. Cu has 4 S at 2.40 Å and 2 Ti at 2.86 Å [CuS₄ tetrahedron, angles 102 to 115°]. Ti has 4 S at 2.30 Å and 4 Cu at 2.86 Å [TiS₄ tetrahedron]. S has 1 Ti at 2.30 Å, 2 Cu at 2.40 Å and 4 Rb (2 at 3.55 and 2 at 3.61 Å). The shortest Rb–Rb distance is 3.92 Å and Rb–Cu 3.98 Å.", "Formation energy: −1.023 eV per atom, from bcc Rb (space group Im-3m), fcc Cu (space group Fm-3m), hcp Ti (space group P6_3/mmc) and orthorhombic S₈ (space group Fddd).", "Magnetism: no moments survive from a start with parallel spins.", "Band gap (revPBE): 1.70 eV, indirect, from M to Γ. The least direct gap is 1.91 eV, at X."]}, "run_times": {"this_calculation": ["revPBE single point, 2 runs (18 atoms): 13 s (32 k-points, spin-polarised) and 14 s (100 k-points) on 4 vCPUs (AMD EPYC).", "revPBE relaxation (18 atoms, 32 k-points, 6 steps): 13 s on 4 vCPUs (AMD EPYC).", "revPBE single point with band energies (18 atoms, 32 k-points, bands at 55 k-points): 7 s on 16 vCPUs (AMD EPYC).", "revPBE single point with band energies (18 atoms, 32 k-points, bands at 29 k-points): 14 s on 4 vCPUs (AMD EPYC).", "Together these used 5.5 vCPU-minutes."]}}